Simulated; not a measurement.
{"subject": "Diffusion of one Ti adatom on Rh(111) under 1.5% of biaxial compression", "series": ["Adatoms on Rh(111) under 1.5% of biaxial compression, in which the adatom changes", "Ti adatoms on Rh(111), under strain, in which the biaxial strain changes"], "substrate": "The cell has Rh₆₄ and one adatom, in 10.53 × 10.53 Å at 60°, and is 22.1 Å high. It was cut from the fcc crystal (a = 3.780 Å in PBEsol), with close-packed rows along x, and its lowest 32 atoms are held. The clean slab was relaxed in each semilocal method, also from one random shake, which found nothing lower by over 0.02 eV. No other reconstruction was tried, whatever the real face does.", "method": {"PBEsol": "Plane-wave PAW in the DFT code, with a cutoff of 420 eV (the middle of a smooth one), 3 × 3 k-points centred on Γ, Gaussian smearing of 0.15 eV extrapolated to zero, and a dipole correction. Sites and saddles were run without spin, unless a test of each found a lower magnetic state. Each site and saddle is converged to 0.03 eV/Å on DFT's own forces, and each saddle's DFT curvature along its path is negative or nearly zero, unless a doubt says otherwise. Forces had an SCF tolerance of 1e-6 eV an atom, which is looser than the default. Each energy had the default, and the program's search for lower electronic states. In a magnetic slab that search keeps the order of the slab's moments.", "r²SCAN+rVV10": "Converged in the same way at its own lattice constant (+0.2%), with a cutoff of 450 eV. Its points began at PBEsol's, and it had no search of its own for other sites or paths.", "RPBE": "Converged in the same way at its own lattice constant (+1.9%), with a cutoff of 420 eV. Its points began at PBEsol's, and it had no search of its own for other sites or paths.", "search": "The learned potential PET-MAD-S v1.6.0, corrected to this case's 10 PBEsol points, proposed the structures. From 6 unlike places it found 2 sites and traced 2 paths between sites, and 4 exchanges with one surface atom, of which DFT followed the lowest if it came within about 0.6 eV of the hops. Every energy here is DFT's, but which sites a saddle joins, and the stability of each point in other directions, rest on that corrected potential. An exchange that DFT didn't follow can still end far below the adatom's lowest site.", "left_out": "The energies have no zero-point or thermal part, and no spin–orbit coupling. The cell is neutral, and the surface has no defects but those named."}, "known_errors": ["No measurement on a strained, capped, alloyed or partly covered metal was compared. Against 87 measured barriers on flat faces, mostly of metals, r²SCAN+rVV10's median error is 26% (0.08 eV), more often too high than too low, which misses our mark of 20%. Between cases that share an adatom or a substrate and differ by over 0.1 eV, it has the right order in 169 of 186 pairs, with a mean error of 47% of the mean difference. The measurements have errors too, and those of different laboratories sometimes differ severalfold. On the 67 that all three have, the median errors are 25% in r²SCAN+rVV10, 26% in PBEsol and 19% in RPBE.", "Against 26 measured adsorption energies of metal atoms, nearly all on metals, r²SCAN+rVV10's median error is 26% (0.53 eV; always guessing the measured median gives 15%), and it binds too strongly in 21. That misses our mark of 10%.", "A harder search from other starts, begun on another potential, was made for 24 random cases of this sort. It changed none of 31 barriers by over 0.03 eV, and 2 more had a value in only one of the searches. Rearranged structures are only met by chance, and it met one over 0.1 eV below the usual search's lowest in 1 of those cases. In one its lowest site was 1.6 eV (20%) higher.", "In 15 random cases on flat metals, two more layers with a finer k-mesh and more vacuum changed barriers by a mean of 0.01 eV (2% of their mean size) and at most 0.03 eV, and adsorption energies by a mean of 0.04 eV (1% or less of their mean size) and at most 0.14 eV. In 1 case the larger cell gave no barrier. In one more the two cells' lowest sites were unlike structures, 2.8 eV apart.", "In 11 random cases on flat metals, a wider cell changed barriers by a mean of 0.01 eV (3% of their mean size) and at most 0.07 eV, and adsorption energies by a mean of 0.04 eV (1% of their mean size) and at most 0.11 eV. In one more the two cells' lowest sites were unlike structures, 1.1 eV apart."], "meanings": "An adsorption energy is from the clean slab and the free atom, and is negative where the atom binds. A barrier for hopping is the highest saddle on the lowest route that was found from the adatom's lowest site to a copy of it, less that site's energy. A structure counts as rearranged, and not as a site, if an atom of the slab has left its place, or if the adatom lies over 2 Å below where it would touch the slab from above (by covalent radii).", "doubts": ["Some of these results are doubtful; see the notes after them."], "energies_eV": {"barrier for hopping, in the easiest direction": {"PBEsol": 0.293, "r²SCAN+rVV10": 0.295, "RPBE": 0.268}, "adsorption energy": {"PBEsol": -6.99, "r²SCAN+rVV10": -6.126, "RPBE": -5.848}}, "agreement_between_methods": ["The barrier for hopping spans 0.027 eV among these 3 methods, or 9% of their mean size.", "The adsorption energy spans 1.142 eV among these 3 methods, or 18% of their mean size.", "They agree on the sign of each energy that more than one of them gives."], "rates_per_second": {"about": "At 25, 100, 250 and 400 °C, for crossing one copy of that saddle from the site that its barrier counts from, by transition-state theory with no tunnelling or recrossing. Every method takes PBEsol's prefactors, which treat the adatom alone, on a held slab, as a quantum harmonic oscillator. The prefactors haven't been checked against measurements, and an error of 0.1 eV in a barrier changes a rate 49-fold at 25 °C and 5.6-fold at 400 °C.", "hopping, in the easiest direction": {"prefactor": "3.0e12, 3.0e12, 3.0e12, 3.0e12 (from vibrations of 3.7, 3.7 and 9.5 THz at the site, and 4.7 and 9.5 THz across the saddle)", "PBEsol": "3.3e7, 3.3e8, 4.5e9, 1.9e10", "r²SCAN+rVV10": "3.1e7, 3.1e8, 4.3e9, 1.8e10", "RPBE": "8.8e7, 7.2e8, 7.8e9, 2.9e10", "fastest_over_slowest": "2.9, 2.3, 1.8, 1.6"}}, "routes_in_PBEsol": {"barrier for hopping, in the easiest direction": "Routes of this height span the whole plane. On the corrected potential one of them has 2 moves, of 1.5 and 1.5 Å, and advances by (-1.3, -2.3) Å."}, "sites_and_saddles_in_PBEsol": {"lowest site": {"place": "an hcp hollow (above an atom of the second layer)", "nearest_neighbours_A": "3 Rh at 2.29", "height_over_the_clean_slab's_outermost_atom_A": 1.72, "most_displaced_atom_of_the_slab": "Rh, by 0.10 Å", "adatom's_Bader_charge_e": 1.16, "adatom's_Hirshfeld_moment_muB": 0.0, "change_in_the_work_function_eV": -1.03, "atoms_around_the_adatom_A": "Ti 0.00 0.00 0.00; Rh 0.00 -1.59 -1.65; Rh 1.38 0.79 -1.65; Rh -1.38 0.79 -1.65; Rh 2.64 -1.53 -1.71; Rh 0.00 3.05 -1.71; Rh -2.64 -1.53 -1.71; Rh 0.00 0.00 -3.89"}, "saddle of the hop": {"energy_over_the_lowest_site_eV": 0.293, "place": "a bridge", "nearest_neighbours_A": "2 Rh at 2.20", "height_over_the_clean_slab's_outermost_atom_A": 1.76, "most_displaced_atom_of_the_slab": "Rh, by 0.11 Å", "adatom's_Bader_charge_e": 1.15, "adatom's_Hirshfeld_moment_muB": 0.0, "change_in_the_work_function_eV": -1.06, "adatom's_rough_share_of_the_motion_along_the_path": 0.96, "atoms_around_the_adatom_A": "Ti 0.00 0.00 0.00; Rh 0.57 1.29 -1.69; Rh -0.83 -1.14 -1.69; Rh 1.83 -1.06 -1.65; Rh -2.12 1.22 -1.70; Rh 3.17 1.23 -1.74; Rh 0.52 -3.36 -1.74; Rh -0.80 3.52 -1.76; Rh -3.45 -1.06 -1.76; Rh -0.80 0.46 -3.93"}, "other site 1": {"energy_over_the_lowest_site_eV": 0.202, "place": "an fcc hollow (above no atom of the second layer)", "nearest_neighbours_A": "3 Rh at 2.29", "height_over_the_clean_slab's_outermost_atom_A": 1.77, "most_displaced_atom_of_the_slab": "Rh, by 0.12 Å", "adatom's_Bader_charge_e": 1.16, "adatom's_Hirshfeld_moment_muB": 0.0, "change_in_the_work_function_eV": -1.04, "atoms_around_the_adatom_A": "Ti 0.00 0.00 0.00; Rh -1.36 -0.79 -1.67; Rh 1.36 -0.79 -1.67; Rh 0.00 1.57 -1.67; Rh 0.00 -3.06 -1.75; Rh -2.65 1.53 -1.75; Rh 2.65 1.53 -1.75"}}, "clean_surface": {"work_function_eV": {"PBEsol": 5.33, "r²SCAN+rVV10": 5.27, "RPBE": 4.99}, "top_layer's_d_band_centre_from_the_Fermi_level_eV": {"PBEsol": {"Rh": -1.96}}, "largest_Hirshfeld_moment_of_an_atom_muB": {"PBEsol": 0.0, "r²SCAN+rVV10": 0.38, "RPBE": 0.0}}, "free_atom": {"moment_muB": {"PBEsol": 4.0, "r²SCAN+rVV10": 4.0, "RPBE": 3.7}, "note": "Each is that method's lowest state, while the real atom has 2 unpaired electrons (by ASE's table)."}, "notes_on_the_results": {"doubts": ["The clean slab is magnetic in r²SCAN+rVV10 (up to 0.38 μB on an atom), but not in PBEsol and RPBE. That magnetism may be an error of the functional, which its values then carry."]}, "run_times": ["r²SCAN+rVV10 relaxation of a bulk metal in the DFT code (1 atoms): 9 s on 8 vCPUs (AMD EPYC).", "r²SCAN+rVV10 relaxation of a clean slab (64 atoms): 1,171 s on 16 vCPUs (AMD EPYC).", "PBEsol relaxation of a bulk metal in the DFT code (1 atoms): 8 s on 8 vCPUs (AMD EPYC).", "PBEsol relaxation of a clean slab, 2 runs (64 atoms): 50 to 258 s each on 16 vCPUs (AMD EPYC).", "search for sites and paths on the learned potential PET-MAD-S v1.6.0 (65 atoms): 283 s on 8 vCPUs (AMD EPYC).", "PBEsol single points that steer the search in the DFT code, 2 runs (65 atoms): 12 to 16 s each on one H100.", "search for sites and paths on the learned potential PET-MAD-S v1.6.0, corrected to the DFT points so far, 3 runs (65 atoms): 69 to 292 s each on 8 vCPUs (AMD EPYC, Intel Xeon).", "PBEsol points that settle a minimum, and its search for lower states, in the DFT code, 2 runs (65 atoms): 32 to 41 s each on one H100.", "PBEsol points that settle a saddle, and its search for lower states, in the DFT code (65 atoms): 42 s on one H100.", "PBEsol single point of a clean slab, with the search for lower states, in the DFT code (64 atoms): 338 s on 16 vCPUs (AMD EPYC).", "PBEsol states of a free atom in the DFT code (1 atoms): 24 s on 8 vCPUs (AMD EPYC).", "PBEsol single points for the adatom's vibrations in the DFT code, 2 runs (65 atoms): 18 s each on one H100.", "r²SCAN+rVV10 single point of a clean slab, with the search for lower states, in the DFT code (64 atoms): 376 s on 16 vCPUs (AMD EPYC).", "r²SCAN+rVV10 states of a free atom in the DFT code (1 atoms): 146 s on 8 vCPUs (AMD EPYC).", "r²SCAN+rVV10 points that settle a minimum, and its search for lower states, in the DFT code, 2 runs (65 atoms): 49 to 54 s each on one H100.", "r²SCAN+rVV10 points that settle a saddle, and its search for lower states, in the DFT code (65 atoms): 58 s on one H100.", "RPBE relaxation of a bulk metal in the DFT code (1 atoms): 8 s on 8 vCPUs (AMD EPYC).", "RPBE relaxation of a clean slab, 2 runs (64 atoms): 40 to 307 s each on 16 vCPUs (AMD EPYC, Intel Xeon).", "RPBE single point of a clean slab, with the search for lower states, in the DFT code (64 atoms): 496 s on 16 vCPUs (Intel Xeon).", "RPBE states of a free atom in the DFT code (1 atoms): 65 s on 8 vCPUs (AMD EPYC).", "RPBE points that settle a minimum, and its search for lower states, in the DFT code, 2 runs (65 atoms): 31 to 32 s each on one H100.", "RPBE points that settle a saddle, and its search for lower states, in the DFT code (65 atoms): 37 s on one H100."]}